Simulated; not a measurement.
{"formula": "Sn6SiO8", "space_group": "F-43m", "property": "vacancy", "of": {"defect": "Si vacancy", "charge": 0}, "method": {"name": "r²SCAN supercell, relaxed in a fixed cell", "program": "dft", "known_error": "In 25 pure metals the vacancy's energy was 0.3 eV from the measured one on average and up to 1.1 eV off, and five vacancies other than O's in compounds with a gap were 0.2 to 1.1 eV too low; no alloy or metallic compound was checked, and of magnetic compounds only two oxides, whose O vacancies were 0.3 and 0.9 eV too high."}, "notes": ["It is in a supercell of 60 atoms that repeats every 10.4 Å.", "In the compound the chemical potential of Si is at most its element's, and wherever it is lower, the vacancy costs less by as much.", "Only the neutral defect was calculated, though in a crystal with a gap a charged one may cost less.", "The values leave out spin–orbit coupling.", "The remaining notes are on the crystal's structure and ground state.", "The gap in r²SCAN is typically 20 to 30% too narrow, by our tests."], "caution": "Some of these results are doubtful; see the notes after them.", "values": {"formation_energy_with_its_atom_put_in_its_element_eV": 9.45, "the_same_with_no_atom_moved_eV": 14.55, "element_as": "Si (space group Fd-3m)", "change_of_net_moment_muB": 4.0}, "structure": {"cell": {"a": 10.358}, "sites": [["Sn", "24f", 0.2411, 0, 0], ["Si", "4c", 0.25, 0.25, 0.25], ["O", "16e", 0.1579, 0.1579, 0.1579], ["O", "16e", 0.8964, 0.8964, 0.8964]], "relaxed_in": "r²SCAN", "starting_structure": "a calculated one from the Open Quantum Materials Database"}, "ground_state": {"method": "r²SCAN", "program": "dft", "energy_above_hull_meV_per_atom": 54, "magnetic_order": "none"}, "notes_on_the_results": {"notes": ["Another defect let the crystal relax to a form that is 7 meV per atom lower, so the crystal is unstable at 0 K, and these numbers are for the undistorted form.", "Relaxing moves the nearest atoms: 4 O by 0.38 Å outwards.", "The crystal's gap in r²SCAN is 1.75 eV, and the vacancy leaves 4.0 empty states about 0.2 eV above the valence band.", "Many real oxides, nitrides and halides trap a hole on one or two anions beside a cation's vacancy, and a functional without exact exchange tends to spread it. So such a vacancy's empty levels may lie much deeper in the gap, and nothing here shows that it is a shallow acceptor.", "A learned potential (PET-OMat) finds the crystal itself ready to distort, which may be its own error, so DFT started from the undistorted crystal. There was no general search for other minima, and one may be lower. Two further starting structures for DFT had a new bond or two between the vacancy's anions. Those gave no clearly lower form. Also relaxed: the same site from a starting structure with bonded anions, 0.70 eV higher (its largest move is Sn's 1.23 Å and its shortest new contact is O–O at 1.45 Å); the same site from a starting structure with bonded anions, 2.17 eV higher (its largest move is Sn's 1.09 Å and its shortest new contact is O–O at 1.46 Å).", "The remaining notes are on the crystal's structure and ground state.", "Another structure of this formula, a measured one (COD 9010609) in space group P6_3mc, lies 9 meV per atom below the crystal."]}, "run_times": {"this_property": ["The learned potential PET-OMat, relaxations of a supercell with a vacancy (59 atoms, 1 defect position): 1.9 min on 16 vCPUs (Intel Xeon).", "r²SCAN relaxation in a fixed cell, 5 runs (2×2×2 k-mesh): from 20 s (60 atoms, 5 steps) to 45 s (59 atoms, 9 steps) on 16 vCPUs (AMD EPYC), summing to 2.8 min.", "r²SCAN single point, 8 runs (59 atoms, spin-polarised): from 24 s to 70 s (both of those: 2×2×2 k-mesh) on 16 vCPUs (AMD EPYC), summing to 4.9 min.", "r²SCAN single point, 2 runs (15 atoms): 9 s (32 k-points) and 11 s (108 k-points) on 4 vCPUs (AMD EPYC).", "Together these used 2.6 vCPU-hours.", "Its runs, timed or not, include those on the perfect crystal, but not any shared ones behind its element's energy."]}}